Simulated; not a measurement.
{"formula": "In2AlAs3", "space_group": "I-4m2", "property": "point defect", "of": {"defect": "Al vacancy"}, "method": {"name": "r²SCAN+rVV10 supercell at one k-point, searched from several starting structures in PBEsol, corrected for its size, and set against HSE06's band edges", "program": "VASP 6.6.1, with our DFT code for the band edges and the permittivity, and pydefect 0.10.1 for the correction"}, "notes": ["Charges from +1 to −3 were calculated, in a supercell of 54 atoms whose images lie 12.6 Å apart. There, at one mean-value k-point, away from Γ, VASP relaxed 25 defect structures with PBEsol, and then, with r²SCAN+rVV10, the best at each charge that the defect held. A relaxation stops, often at its first step in the second functional, once it is predicted to gain under 4 meV more in the first or 8 meV in the second, and that gain is counted. One that runs out of steps may have up to 50 meV left. The size correction (after Kumagai and Oba) uses a static permittivity of 12.9 to 13.2 by axis.", "At a charge of −1 or above, the vacancy's holes can bond the anions around it in many ways. So further starting structures brought those anions together, or moved one towards the empty site. The most promising new structures, if any, were also relaxed in r²SCAN+rVV10, and count where it finds them clearly lower. A still lower one isn't ruled out."], "caution": "The crystal's structure or ground state is in some doubt; see the notes after the results.", "structure": {"cell": {"a": 4.196, "c": 17.837}, "sites": [["In", "4e", 0, 0, 0.3374], ["Al", "2a", 0, 0, 0], ["As", "2c", 0, 0.5, 0.25], ["As", "4f", 0, 0.5, 0.5742]], "relaxed_in": "r²SCAN+rVV10", "starting_structure": "a calculated one, made by putting other elements into a structure from the Materials Project or the Crystallography Open Database and relaxing it with the learned potential PET-OMat"}, "values": {"host_band_gap_eV": 1.12, "stable_charges": [1, -2, -3], "transition_levels": [{"charges": "+1/-2", "above_valence_band_eV": 0.66, "below_conduction_band_eV": 0.47}, {"charges": "-2/-3", "above_valence_band_eV": 0.78, "below_conduction_band_eV": 0.34}], "formation_energy_with_fermi_level_at_valence_band_top_eV": {"+1": 1.91, "0": 2.81, "-1": 3.37, "-2": 3.88, "-3": 4.65}, "formation_energy_with_fermi_level_in_mid_gap_eV": 2.47, "growth_for_these_energies": {"favours_the_defect": "most", "chemical_potentials_from_elements_at_0_K_eV": {"Al": -1.22}, "in_equilibrium_with": ["the phases into which the crystal would decompose, in its place", "elemental As", "solid InAs from the Materials Project", "solid InAlAs₂ from Alexandria"]}, "opposite_growth": {"chemical_potentials_from_elements_at_0_K_eV": {"Al": -0.5}, "in_equilibrium_with": ["the phases into which the crystal would decompose, in its place", "elemental In", "solid InAs from the Materials Project", "solid InAlAs₂ from Alexandria"], "adds_to_formation_energy_eV": 0.72}, "unpaired_electrons": {"+1": 0, "-2": 1, "-3": 0}}, "ground_state": {"method": "r²SCAN+rVV10", "program": "our DFT code", "energy_above_hull_meV_per_atom": 13, "magnetic_order": "none"}, "notes_on_the_results": {"notes": ["Aligned by the mean electrostatic potential, HSE06's valence-band top lies 0.17 eV below r²SCAN+rVV10's, and its conduction-band bottom 0.12 eV above r²SCAN+rVV10's, whose gap is 0.83 eV with the supercell's settings. Unless it is said below, a deep level stays put while those edges move, so its depth changes by that edge's shift.", "The level (+1/−2) takes more than one electron at once (negative U), and there the charge 0 lies 0.25 eV higher and −1 lies 0.15 eV higher. At a charge of −2 the hole has a wide orbital made of the band's own states, so that hole's energy is counted from the valence-band top, and moves with it from r²SCAN to HSE06.", "At a charge of −3, its 4 nearest As (at first 2.48 Å away) move by 0.1 to 0.4 Å inwards. At a charge of −2, with one unpaired electron and 67% of the atoms' spin on three As, its 4 nearest As (at first 2.48 Å away) move by 0.1 to 0.4 Å inwards. At a charge of +1, one As atom nearby moves 2.3 Å, into the empty site, and then has 3 As at 2.49 to 2.55 Å.", "These energies put the crystal 13 meV per atom above its competing phases of other formulas, which is within the functional's error, so it is taken as level with them, which narrows the chemical potentials' range or fixes them.", "The following capture's numbers are only for information, and aren't settled, since a carrier has a wide orbital, which so small a cell confines. At a charge of −1 the defect can capture an electron from the conduction-band bottom, which frees 0.62 eV. The atoms then move, by 2.9 amu^½ Å in mass-weighted distance, and give 0.18 eV to phonons, so the emission peaks at 0.43 eV. Of that relaxation, 0.04 eV is the correction for the cell's size, mostly for the ions' polarisation beyond it. The motion and its forces are only those within the cell. By the forces that set off that motion, the phonons' mean energy is 23 meV, and so the Huang–Rhys factor is 8.1. That makes the band 0.15 eV wide at half its height in the cold, and 0.24 eV at 300 K. The two states' parabolas cross 0.26 eV up, which is the classical barrier to capture without light. Any error in HSE06's gap passes into these energies. This capture is at the level (−1/−2), 0.50 eV above the valence-band top and 0.62 eV below the conduction-band bottom. That isn't among the levels above, since the state at a charge of −1 misses being stable by 0.15 eV where it comes nearest. In that state, with two unpaired electrons and 49% of the atoms' spin on two As, its 4 nearest As (at first 2.48 Å away) move by up to 0.1 Å outwards and 0.3 Å inwards.", "The size correction reaches 1.6 eV, so the energy at a charge of −3 is less sure. Each charge's spin was chosen at a k-point that splits degenerate levels, and in PBEsol unless another came close there, so a higher one may be the true one. At a charge of +1 it has in effect become As on Al's site beside a vacancy of As. No barrier to that change was calculated, so a plain vacancy may persist, with other levels. Only the nearest neighbours are listed, so longer bonds may be left out.", "The remaining notes are on the crystal's structure and ground state.", "At its size, the gap in r²SCAN+rVV10 is typically 20 to 40% too narrow, by our tests, and can be under half the real one."], "on_the_method": {"known_error": "This sort of defect wasn't checked systematically, but donors' levels deeper than 0.1 eV were 0.4 eV from measured ones on average, and anion vacancies' 0.6 eV; formation energies were 0.5 eV off for Schottky and Frenkel pairs, nearly all in halides, and a like calculation of neutral oxygen vacancies was 0.8 eV off."}}, "run_times": {"this_property": ["Our DFT code, r²SCAN single point, 2 runs (6 atoms): 9 s (243 k-points) and 10 s (64 k-points) on 4 vCPUs (AMD EPYC).", "Our DFT code, r²SCAN single point with band energies, 2 runs (6 atoms, 144 k-points): 7 s (bands at 3 k-points) and 16 s (bands at 87 k-points) on 4 vCPUs (AMD EPYC).", "Our DFT code, HSE06 single point (6 atoms, 147 k-points): 22 s on 16 vCPUs (AMD EPYC 9R45).", "Our DFT code, r²SCAN single point with band energies (6 atoms, 147 k-points, bands at 4 k-points): 6 s on 4 vCPUs (AMD EPYC 9R45).", "Our DFT code, r²SCAN DFPT Γ-point phonons, permittivity and Born charges with their ground state (6 atoms, 144 k-points, 576-point k-mesh for the density and further k-points of its own for the field's response): 3.1 min on 4 vCPUs (Intel Xeon 6975P-C).", "pydefect, finite-size charge corrections, 29 runs: 2 to 4 s each on 4 vCPUs, summing to 76 s.", "Its runs, timed or not, include those on the perfect crystal, and any on an element, but not those behind its hull of competing phases."]}}